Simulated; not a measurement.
{"film": "amorphous In–Zn oxide (In:Zn = 5:1)", "defect": "one added H", "method": "Plane-wave PAW DFT in VASP 6.6.1, with the potentials In_d, Ga_d_GW, Zn, O and H, at 450 eV, in a periodic amorphous cell of about 72 metal atoms, made self-consistent at the one k-point (¼, ¼, ¼). Each run begins with a rough one in PBEsol, which in a charged cell gives a BRMIX warning, as it starts from neutral atoms. Every run is a single point at a structure that r²SCAN relaxed in our DFT code, in a cell that a learned potential had quenched. A defect's structure is a minimum from a search about one site. It needn't be the lowest there, nor its charge the stable one. The cell has one defect for about 100 O, and a uniform background cancels any charge. Its O are matched to the perfect film's by the least movement, which also names any vacant site, and a distance from the defect is from the nearest of that site and its H. The O K edge is the absorption of X-rays by one O's 1s electron, in the dipole approximation, as the mean of three polarisations. The cell is made self-consistent, without spin, with a whole 1s electron or half of one taken from that O and from the cell, in the meta-GGA r²SCAN or LAK. With that density held, the empty levels are found at four special k-points. A line's energy is its level, plus the cost in total energy of the whole hole in the same functional, plus one constant for each method, which puts crystalline ZnO's highest peak at 537.6 eV, the median of seven published spectra, which span 1.1 eV. Lines are Gaussians, 1 eV wide at half height, and there are no vibrations or excitations of a second electron. Everything is for 528 to 548 eV. The edge is where the cross-section first reaches 0.25 Mb, the mean energy is weighted by it, and a peak is a maximum that stands out by 3% of the highest. An initial-state shift is the depth of r²SCAN's 1s level with no hole, less the mean in the perfect cell. For that, the levels of the half of the atoms that lie furthest from the defect are aligned with the perfect cell's. The O is the hydroxyl's, or at a vacancy the one within 4 Å whose level the vacancy changes most, up or down. It's compared with the O at the same site of the perfect film. A film's spectrum would be the mean over all its O. The initial-state shifts aren't corrected for the charged defect's periodic images or background. In, Ga and Zn count as bonded to O within 2.65, 2.35 and 2.5 Å, and to H within 2.45, 2.2 and 2.25, and H to O within 1.3.", "film's_making": "The film is modelled by 7 cubic, periodic and stoichiometric cells of 174 atoms, with no surface and no hydrogen of their own. A learned potential cooled each from a melt, at 30 K/ps from 1,900 to 700 K, at no pressure. Most compositions were cooled more slowly, but those like this one then tend to crystallise. 1 more of this film's cells was dropped for beginning to crystallise. r²SCAN relaxed the cells to zero pressure, though a cube keeps a shear stress of about 1 GPa, and aged them: it put a vacancy (neutral, and +2) or a proton at each O, or a hydride beside each metal atom, relaxed, undid that and relaxed again, and kept any form that was over 0.04 eV lower with no O–O or metal–metal bond. A wider search can still find lower ones. A sputtered or ALD film isn't made so, and its structure may differ.", "known_errors": "At three sites in r²SCAN with a whole hole, a 3×3×3 mesh in place of the four k-points changed the cross-section by 1% on average, and moved the edge and peaks by at most 0.1 eV, though a faint peak can come or go. No larger cell was tried, and no second code has repeated a spectrum.", "lab_check": "Six measured peaks of crystalline β-Ga₂O₃, In₂O₃ and Mg(OH)₂ were compared with our nearest ones. On the scale that we had fixed beforehand, from the highest peaks of ZnO and MgO, r²SCAN's with a whole hole were 1.0 eV off on average, or 30% of the peaks' spacing, which misses our bar of 15%. That matched different peaks of MgO, so after seeing the spectra we set the scale here on ZnO alone. On it the miss is 0.5 eV (15%) with a whole hole in either functional, which is no fresh test. Half a hole does as well on the oxides, but gives no separate first peak in the hydroxide. The heights weren't checked, and we found no measured spectrum of a film like these or of a defect.", "series": "O K edges: added H atoms in amorphous In–Zn oxide (In:Zn = 5:1)", "cell": {"name": "cell 5, site 113", "atoms_with_no_defect": "In60 Zn12 O102", "side_Å": 13.24, "film's_density_g/cm³": 6.63}, "charge": "+1", "hydrogen_is": "a hydroxyl", "atoms_within_4_Å_of_the_defect_or_described_below,_by_their_numbers_in_this_cell,_xyz_in_Å": "H 174: 0.00 0.00 0.00; O 76: 0.70 0.43 0.52; O 88: -0.01 -2.11 -0.13; Zn 69: -1.81 -1.40 0.47; Zn 68: -0.57 1.48 1.72; O 141: -1.94 -0.54 -1.32; In 37: 1.66 1.44 -1.24; In 23: 1.50 -1.68 1.25; O 81: -1.89 -0.03 1.85; In 20: -0.08 -1.50 -2.24; O 157: -0.51 2.06 -1.76; O 132: 1.56 -0.25 -2.48; In 44: -2.57 1.70 -1.13; O 109: -1.37 2.92 0.61; O 80: 3.06 -1.67 -0.29; O 113: 1.69 3.07 -0.03; O 96: 0.17 -1.96 3.02; O 102: 0.04 1.08 3.56; O 149: 2.90 -0.52 2.29; Zn 65: 3.90 0.06 0.75", "about_this_form": ["The perfect film here is a lower form of the cell, to which the search for this defect led."], "O": "atom 76", "is": "a hydroxyl's O", "neighbours_(and_how_many_O_each_metal_has)": "Zn at 2.04 Å (4 O), In at 2.25 Å (6 O), In at 2.37 Å (6 O); H at 0.969 Å", "from_the_defect_Å": 0.97, "in_the_perfect_film": "Zn at 1.91 Å (4 O), In at 2.11 Å (6 O), In at 2.15 Å (6 O)", "moved_from_there_Å": 0.26, "initial-state_shift_in_r²SCAN_eV": 0.89, "of_which_the_change_from_the_perfect_film_eV": 1.73, "absorption_in_the_perfect_film": {"cross-section_in_Mb_at_every_0.5_eV_from_528_eV": {"r²SCAN, whole hole": "0.00 0.00 0.00 0.01 0.03 0.06 0.12 0.21 0.36 0.61 0.86 0.96 0.87 0.70 0.66 0.65 0.70 0.77 0.84 0.91 0.85 0.72 0.60 0.52 0.47 0.43 0.39 0.35 0.32 0.30 0.27 0.26 0.27 0.31 0.34 0.34 0.32 0.32 0.33 0.35 0.37", "r²SCAN, half a hole": "0.00 0.00 0.02 0.04 0.06 0.11 0.17 0.24 0.39 0.59 0.81 0.98 0.87 0.76 0.73 0.71 0.76 0.86 1.03 1.12 1.08 0.94 0.79 0.71 0.66 0.58 0.52 0.48 0.42 0.35 0.31 0.31 0.34 0.38 0.37 0.35 0.33 0.34 0.36 0.40 0.43", "LAK, whole hole": "0.00 0.00 0.00 0.01 0.03 0.07 0.12 0.21 0.36 0.60 0.84 0.93 0.86 0.72 0.66 0.64 0.68 0.74 0.81 0.88 0.82 0.70 0.58 0.49 0.45 0.42 0.38 0.34 0.32 0.30 0.27 0.26 0.27 0.31 0.34 0.33 0.31 0.31 0.33 0.35 0.37"}, "peaks_in_eV_(and_Mb)": {"r²SCAN, whole hole": "533.5 (0.96), 537.5 (0.91), 545.2 (0.34)", "r²SCAN, half a hole": "533.5 (0.99), 537.5 (1.13), 544.7 (0.38)", "LAK, whole hole": "533.5 (0.93), 537.5 (0.88), 545.1 (0.34)"}, "edge_eV": {"r²SCAN, whole hole": 531.65, "r²SCAN, half a hole": 531.53, "LAK, whole hole": 531.65}, "mean_energy_eV": {"r²SCAN, whole hole": 538.18, "r²SCAN, half a hole": 538.31, "LAK, whole hole": 538.17}}, "absorption_with_the_defect": {"cross-section_in_Mb_at_every_0.5_eV_from_528_eV": {"r²SCAN, whole hole": "0.00 0.00 0.00 0.00 0.00 0.00 0.00 0.01 0.02 0.06 0.13 0.26 0.44 0.75 1.25 1.68 1.52 1.07 0.74 0.62 0.66 0.82 1.00 1.06 0.89 0.68 0.56 0.45 0.38 0.35 0.36 0.35 0.33 0.33 0.32 0.31 0.34 0.39 0.40 0.39 0.36", "r²SCAN, half a hole": "0.00 0.00 0.00 0.00 0.00 0.00 0.00 0.01 0.03 0.06 0.11 0.18 0.28 0.46 0.74 1.08 1.25 1.21 1.09 0.84 0.81 0.97 1.21 1.33 1.21 1.05 0.82 0.61 0.53 0.51 0.48 0.46 0.44 0.39 0.34 0.35 0.41 0.45 0.46 0.43 0.40", "LAK, whole hole": "0.00 0.00 0.00 0.00 0.00 0.00 0.00 0.00 0.02 0.06 0.13 0.26 0.43 0.70 1.16 1.67 1.59 1.14 0.78 0.61 0.60 0.73 0.91 1.02 0.92 0.71 0.58 0.47 0.38 0.34 0.34 0.34 0.33 0.33 0.32 0.31 0.32 0.36 0.40 0.39 0.37"}, "peaks_in_eV_(and_Mb)": {"r²SCAN, whole hole": "535.6 (1.69), 539.4 (1.06)", "r²SCAN, half a hole": "536.0 (1.25), 539.4 (1.33), 546.9 (0.46)", "LAK, whole hole": "535.7 (1.73), 539.5 (1.03)"}, "edge_eV": {"r²SCAN, whole hole": 533.46, "r²SCAN, half a hole": 533.87, "LAK, whole hole": 533.47}, "mean_energy_eV": {"r²SCAN, whole hole": 539.06, "r²SCAN, half a hole": 539.68, "LAK, whole hole": 539.06}}, "change_from_the_perfect_film_eV": {"edge": {"r²SCAN, whole hole": 1.81, "r²SCAN, half a hole": 2.34, "LAK, whole hole": 1.82}, "mean energy": {"r²SCAN, whole hole": 0.88, "r²SCAN, half a hole": 1.37, "LAK, whole hole": 0.89}}, "run_times": ["r²SCAN ground state, with core levels and field gradients, in VASP, 2 runs (174 to 175 atoms): 499 to 751 s each on 16 vCPUs (AMD EPYC, Intel Xeon).", "r²SCAN single point with a core hole, and its absorption at that density, in VASP, 2 runs (174 to 175 atoms): 1,621 to 1,991 s each on 16 vCPUs (AMD EPYC).", "r²SCAN single point with half a core hole, and its absorption at that density, in VASP, 2 runs (174 to 175 atoms): 1,969 to 2,575 s each on 16 vCPUs (AMD EPYC, Intel Xeon).", "LAK single point with a core hole, and its absorption at that density, in VASP, 2 runs (174 to 175 atoms): 1,952 to 2,140 s each on 16 vCPUs (AMD EPYC).", "LAK ground state, with core levels and field gradients, in VASP, 2 runs (174 to 175 atoms): 489 to 665 s each on 16 vCPUs (Intel Xeon)."]}